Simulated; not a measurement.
{"formula": "BaSc2P2", "space_group": "I4/mmm", "property": "orbital make-up of the electronic states", "method": {"name": "r²SCAN+rVV10, with Löwdin's projections of the states", "program": "our DFT code", "known_error": "In our tests on 61 crystals, our DFT code and VASP agreed within 0.05 eV on a centre and 1 point on a share nine times in ten, but another choice of orbitals often changes a share by 10 to 60% of itself, and typically moves a centre by 0.1 eV, or by 0.3 for an early metal's d and 0.7 for a metal's p."}, "notes": ["Our DFT code projects the states on free atoms' orbitals, made orthogonal by Löwdin's method, and our own script averages over energy, so counts and shares are approximate.", "A shell's centre is the mean energy of the middle 80% of its filled states, over all its element's atoms, and its marks are the means around their 10% and 90% points. Its count includes its share of the bonds, so a formally empty shell has one too.", "Energies are from the Fermi level, and states are counted down to −17 eV. A shell may have gaps between its marks, so its centre is a mean and needn't be a level. Weight in a distant band can pull a mark far out, and the centre too.", "Densities of states are of both spins, and are converged to about 5%, except beside narrow peaks and in dips. Those at the Fermi level are averaged over about 0.1 eV, so beside a steep edge they take in its tail.", "The rest of the states lies in shells that aren't named, such as most elements' outer s, or in no orbital, as between the atoms. Most metals' empty p shells aren't projected on, so their neighbours' counts and shares take in part of that weight.", "The empty d shell of Ba is projected on for the shares, and not for the counts.", "The d shells of Ba and Sc are wide enough to take in part of the neighbours' states, so their weight in the filled states and at the Fermi level can be too high.", "These states are calculated without spin–orbit coupling, which would split Ba 5p.", "The remaining notes are on the crystal's structure and ground state.", "r²SCAN+rVV10 can give a metal moments that are too large, or that the real one lacks, and can choose the wrong order."], "values": {"filled_shells": {"Ba 5p": {"electrons_per_atom": 6.0, "centre_eV": -14.36, "lower_mark_eV": -14.6, "upper_mark_eV": -14.1}, "Sc 3d": {"electrons_per_atom": 1.9, "centre_eV": -2.29, "lower_mark_eV": null, "upper_mark_eV": -0.4}, "P 3p": {"electrons_per_atom": 4.3, "centre_eV": -3.15, "lower_mark_eV": -4.2, "upper_mark_eV": -2.3}}, "states_at_the_fermi_level_per_eV_per_atom": 0.4, "mean_states_per_eV_per_atom_in_ranges_from_the_fermi_level": {"−1.5 to 0 eV": 0.27, "−0.3 to 0 eV": 0.29, "0 to 0.3 eV": 0.62, "0 to 1.5 eV": 0.77}, "shares_at_the_fermi_level_percent": {"Sc 3d": 71, "Ba 5d": 14, "P 3p": 4, "the rest": 11}, "states_at_the_fermi_level_per_eV_per_atom_of_its_element": {"Ba 5d": 0.29, "Sc 3d": 0.71, "P 3p": 0.044}}, "structure": {"cell": {"a": 4.321, "c": 13.433}, "sites": [["Ba", "2a", 0, 0, 0], ["Sc", "4d", 0, 0.5, 0.25], ["P", "4e", 0, 0, 0.3626]], "relaxed_in": "r²SCAN+rVV10", "starting_structure": "a calculated one from the Alexandria database"}, "ground_state": {"method": "r²SCAN+rVV10", "program": "our DFT code", "energy_above_hull_meV_per_atom": 91, "magnetic_order": "antiferromagnetic"}, "notes_on_the_results": {"notes": ["Part of Sc 3d lies far down, among the s bands, which pull its lower mark down to −6.6 eV, so that isn't given as a value.", "Within 1.5 eV of the Fermi level the density of states, per eV and atom and averaged over about 0.1 eV, is highest (1.08) at +0.45 eV. It stays above half of that from +0.08 to +1.38 eV. Unaveraged, it is under 0.002, as in a gap or a very light band, from about −1.69 to −1.24 eV."]}, "run_times": {"this_property": ["Our DFT code, r²SCAN+rVV10 single point with density of states, 2 runs (10 atoms, 192 k-points, 1,125-point k-mesh for the density of states, spin-polarised): 12 to 13 s each on 16 vCPUs (AMD EPYC).", "Of these, the runs added for the analysis of the shells (methods run: r²SCAN+rVV10) used 3.2 vCPU-minutes.", "Of these, the runs added for the analysis of the Fermi level (methods run: r²SCAN+rVV10) used 3.5 vCPU-minutes.", "A calculation may also rest on runs that weren't added for it."]}}